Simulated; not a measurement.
{"formula": "U2Pu3O10", "space_group": "C2/m", "property": "relaxed structure and formation energy", "method": {"name": "r²SCAN+U (U = 1 eV on uranium)", "program": "dft", "known_error": "On oxides and halides of Ce and uranium in our tests, it missed measured formation enthalpies by 0.04 eV per atom on average."}, "notes": ["A learned potential took the relaxation's first steps, and DFT finished it. No distortion of lower symmetry was looked for, except any that an order of spins or orbitals brings, so the crystal may be unstable against one.", "The values with spin–orbit coupling rest on a further run, with no atom moved and the spins started along c. All the others leave it out.", "The hull is built from a list of measured and predicted phases of these elements, in the same method. Most of those were relaxed by a learned potential and then loosely by DFT, which in a few left the potential's cell as it was.", "The energies of the metals with a U, and of O₂, F₂ and Cl₂, each have a shift that is fitted to measured formation enthalpies.", "The density takes Pu's mass number as 244.", "A label such as Pu1 counts that element's sites, in the structure's order.", "Our list of phases has no other structure of this formula, so none was compared.", "A partly filled 5f shell has several states in r²SCAN, and a calculation can end in one that is up to 0.1 eV per atom above the lowest, with another gap and another ranking of the magnetic orders.", "The moments on uranium and plutonium are the spins alone, without the orbital moment, which opposes the spin and is usually as large or larger. The real moments on uranium and plutonium, and their order, may be quite different, or they may vanish.", "Uranium and plutonium have no stable isotopes, so this crystal is radioactive.", "The formation energy isn't corrected for spin–orbit coupling.", "r²SCAN+U can choose the wrong magnetic order, or give one to a crystal that really has none."], "caution": "Some of these results are doubtful; see the notes after them.", "values": {"formation_energy_eV_per_atom": -3.691, "energy_above_hull_meV_per_atom": 1, "band_gap_eV": 0.06, "gap_is_direct": false, "least_direct_gap_eV": 0.13, "density_g_per_cm3": 11.35, "volume_Å3_per_atom": 13.34, "magnetic_order": "ferromagnetic", "kind_of_order_is_decided_in_this_method": true, "net_moment_μB_per_formula_unit": 16.0, "band_gap_with_spin_orbit_eV": 0.06, "dimensions_of_bonding": 3, "is_polar": false, "nearest_neighbours_Å": {"U–O": 2.34, "Pu–O": 2.35}, "neighbours": {"U": "8 O (4 at 2.34 and 4 at 2.35 Å) [UO₈ cube]", "Pu1": "8 O at 2.35 Å [PuO₈ cube]", "Pu2": "8 O (4 at 2.35 and 4 at 2.36 Å) [PuO₈ cube]", "O1": "2 U at 2.34 Å and 2 Pu at 2.36 Å", "O2": "2 Pu at 2.35 and 2.36 Å and 2 U at 2.35 Å", "O3": "1 U at 2.34 Å and 3 Pu at 2.35 Å"}, "shortest_distances_of_other_pairs_Å": {"U–Pu": 3.83, "Pu–Pu": 3.83, "U–U": 3.83}, "lowest_mixture_of_other_formulas": [{"formula": "UPuO4", "space_group": "R-3m", "share_of_atoms": 0.8, "formation_energy_eV_per_atom": -3.695, "structure_is_from": "Alexandria"}, {"formula": "PuO2", "space_group": "Fm-3m", "share_of_atoms": 0.2, "formation_energy_eV_per_atom": -3.679, "structure_is_from": "the Materials Project"}], "energy_above_that_mixture_meV_per_atom": 1}, "structure": {"cell": {"a": 12.137, "b": 5.427, "c": 8.591, "beta": 134.97}, "sites": [["U", "4i", 0.1998, 0, 0.7989], ["Pu", "2a", 0, 0, 0], ["Pu", "4i", 0.3995, 0, 0.6002], ["O", "4h", 0, 0.2477, 0.5], ["O", "8j", 0.1005, 0.25, 0.9005], ["O", "8j", 0.2007, 0.2493, 0.3002]], "relaxed_in": "r²SCAN+U (U = 1 eV on uranium)", "before_relaxation": {"source": "a guess, made by putting other elements into another crystal's structure, and relaxing or resizing it with learned potentials", "space_group": "C2/m", "cell": {"a": 12.051, "b": 5.401, "c": 8.515, "beta": 134.66}, "sites": [["U", "4i", 0.2001, 0, 0.7993], ["Pu", "2a", 0, 0, 0], ["Pu", "4i", 0.3997, 0, 0.5987], ["O", "4h", 0, 0.2433, 0.5], ["O", "8j", 0.1031, 0.2493, 0.8983], ["O", "8j", 0.2013, 0.2541, 0.296]]}}, "notes_on_the_results": {"notes": ["Through its 8 O, U shares edges with 3 U and 9 Pu. Through its 8 O, each Pu shares edges with 6 U and 6 Pu.", "The formation energy is relative to uranium's fitted energy, distorted δ-Pu (not its usual form, antiferromagnetic in r²SCAN, unlike the real metal) and O₂'s fitted energy.", "The relaxed crystal is itself among the listed phases, one built by analogy with a form of Y₃U₂O₁₀.", "An order of the f orbitals strains the crystal by up to 1.0% and shifts atoms by up to 0.07 Å, which is averaged out in the structure that is given. Before that averaging, U has 8 O at 2.27 to 2.41 Å; Pu2 has 8 O at 2.32 to 2.39 Å; Pu1 has 8 O at 2.32 to 2.39 Å.", "Occupations of the f shells' natural orbitals, out of 1 for each spin, with U = 1 eV on uranium: U, majority 0.92, 0.89, 0.17, 0.11, 0.07, 0.06 × 2 and minority 0.14, 0.07, 0.06, 0.05, 0.04 × 2, 0.03. These 5f orbitals are found without spin–orbit coupling, which would mix them, so the real states are combinations of them.", "The electrons with a U may settle in several states, and this is the lowest that a search found in this cell. The orbitals with a U have less symmetry than the starting structure, and the atoms were free to follow. An order of f orbitals can distort a crystal far more here than it really does.", "The band gap is indirect, from the zone-boundary point k = (1, 0, −1) to the zone-boundary point k = (0.5, 0.5, 0). Both edges of the gap belong to the majority spin. The least direct gap within one spin lies at the zone-boundary point k = (0.5, 0.5, 0). r²SCAN puts the filled 5f levels of plutonium too high and the empty ones too low, so the real gap may be much wider than r²SCAN's, as it was by 1.5 to 2 eV in our tests of three dioxides. Here k is in the reciprocal axes of the conventional cell.", "Spin–orbit coupling changes the gap by at most a third, and on average narrows the direct gaps by under a third of the least one, so the bands are taken not to be inverted by it."]}, "run_times": {"relaxation_and_ground_state": ["The learned potential PET-OMat, first guess at the structure, which DFT may not use (15 atoms): 10 s on 4 vCPUs (AMD EPYC).", "r²SCAN+U single point, 4 runs (15 atoms, spin-polarised): from 2.1 min (36 k-points, light settings) to 9.0 min (45 k-points) on 4 vCPUs (Intel Xeon), summing to 17 min.", "r²SCAN+U single point, 44 runs (spin-polarised): from 71 s (15 atoms, 180 k-points, light settings) to 31 min (30 atoms, 75 k-points, light settings) on 16 vCPUs, summing to 4.8 h.", "r²SCAN+U single point, 2 runs (30 atoms, 320 k-points, spin-polarised): 33 to 56 min each on 32 vCPUs (Intel Xeon).", "r²SCAN+U search for the lowest filling of the orbitals, 3 runs (15 atoms, spin-polarised, light settings): from 2.8 min to 16 min (both of those: 3×3×3 k-mesh) on 4 vCPUs (Intel Xeon), summing to 27 min.", "r²SCAN+U relaxation, with its SCF unconverged, 5 runs (spin-polarised): from 89 s (30 atoms, 48 k-points) to 8.7 min (30 atoms, 60 k-points) on 16 vCPUs, summing to 29 min.", "r²SCAN+U relaxation, with its SCF unconverged (30 atoms, 320 k-points, spin-polarised): 9.3 min on 32 vCPUs (Intel Xeon).", "r²SCAN+U relaxation, 8 runs (spin-polarised): from 7.3 min (15 atoms, 504 k-points, 2 steps) to 95 min (15 atoms, 120 k-points, 21 steps) on 16 vCPUs, summing to 4.0 h.", "r²SCAN+U relaxation, 5 runs (30 atoms, spin-polarised): from 32 min (320 k-points, 2 steps) to 65 min (60 k-points, 9 steps) on 32 vCPUs (Intel Xeon), summing to 4.2 h.", "r²SCAN+U single point, with its SCF unconverged (30 atoms, 320 k-points, spin-polarised): 20 min on 32 vCPUs (Intel Xeon).", "r²SCAN+U single point with band energies, 4 runs (15 atoms, spin-polarised): from 3.2 min (150 k-points, bands at 21 k-points) to 14 min (640 k-points, bands at 302 k-points) on 16 vCPUs (Intel Xeon), summing to 39 min.", "r²SCAN+U+SOC single point with band energies, with its SCF unconverged, 2 runs (15 atoms, 150 k-points): 15 min (with a search for the band edges over many further k-points) and 24 min (bands at 21 k-points) on 16 vCPUs (Intel Xeon).", "r²SCAN+U+SOC single point with band energies, 2 runs (15 atoms, 150 k-points): 28 min (bands at 21 k-points) and 42 min (with a search for the band edges over many further k-points) on 16 vCPUs (Intel Xeon).", "Together these used 389 vCPU-hours."]}}